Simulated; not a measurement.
{"formula": "Sr2Cu2Au", "space_group": "C2/m", "property": "relaxed structure and formation energy", "method": {"name": "r²SCAN", "program": "dft", "known_error": "On alloys and other crystals with few anions or none in our tests, it missed measured formation enthalpies by 0.05 eV per atom and volumes by 1.5% on average. Its competing phases and elements may have used any of our builds. Put on one zero, their energies agreed within 0.13 meV per atom in nine of ten, but about one magnetic run in fifty ended in another state."}, "notes": ["A learned potential took the relaxation's first steps, and DFT finished it. No distortion of lower symmetry was looked for, except any that an order of spins or orbitals brings, so the crystal may be unstable against one.", "The values with spin–orbit coupling rest on a further run, with no atom moved. All the others leave it out.", "The hull is built from a list of measured and predicted phases of these elements, in the same method. Most of those were relaxed by a learned potential and then loosely by DFT, which in a few left the potential's cell as it was.", "In our tests the cohesive energies of 22 transition metals missed by 0.4 eV per atom on average, and a compound carries its elements' errors in proportion.", "The states at the Fermi level are averaged over about 0.1 eV.", "A label such as Sr1 counts that element's sites, in the structure's order.", "The formation energy is relative to fcc Sr (ferromagnetic in r²SCAN, unlike the real metal; the moments lower that metal by about 8 meV per Sr atom), fcc Cu and fcc Au.", "Our list of phases has no other structure of this formula, so none was compared."], "structure": {"cell": {"a": 11.216, "b": 4.453, "c": 11.47, "beta": 116.46}, "sites": [["Sr", "4i", 0.0932, 0, 0.3909], ["Sr", "4i", 0.3027, 0, 0.8602], ["Cu", "4i", 0.0407, 0, 0.9195], ["Cu", "4i", 0.3978, 0, 0.3958], ["Au", "4i", 0.425, 0, 0.1802]], "relaxed_in": "r²SCAN", "before_relaxation": {"source": "a calculated one from the Alexandria database", "space_group": "C2/m", "cell": {"a": 11.323, "b": 4.478, "c": 11.605, "beta": 116.65}, "sites": [["Sr", "4i", 0.0919, 0, 0.3905], ["Sr", "4i", 0.3045, 0, 0.8599], ["Cu", "4i", 0.0428, 0, 0.9207], ["Cu", "4i", 0.3945, 0, 0.3967], ["Au", "4i", 0.4217, 0, 0.18]]}}, "values": {"formation_energy_eV_per_atom": -0.309, "energy_above_hull_meV_per_atom": 65, "cohesive_energy_eV_per_atom": 3.27, "band_gap_eV": 0.0, "states_at_fermi_level_per_eV_per_atom": 0.43, "unenhanced_sommerfeld_coefficient_mJ_per_K2_per_mol_of_atoms": 1.01, "density_g_per_cm3": 6.47, "volume_Å3_per_atom": 25.64, "magnetic_order": "none", "formation_energy_with_spin_orbit_eV_per_atom": -0.313, "band_gap_with_spin_orbit_eV": 0.0, "states_at_fermi_level_with_spin_orbit_per_eV_per_atom": 0.43, "dimensions_of_bonding": 3, "is_polar": false, "nearest_neighbours_Å": {"Cu–Cu": 2.4, "Cu–Au": 2.61, "Sr–Cu": 3.14}, "neighbours": {"Sr1": "6 Cu at 3.14 to 3.39 Å, 2 Au at 3.21 Å and 6 Sr at 3.91 to 4.20 Å", "Sr2": "7 Cu at 3.24 to 3.57 Å and 4 Au (2 at 3.26, 1 at 3.29 and 1 at 3.30 Å)", "Cu1": "1 Cu at 2.40 Å, 2 Au at 2.61 Å and 6 Sr at 3.19 to 3.31 Å", "Cu2": "1 Cu at 2.47 Å, 1 Au at 2.62 Å (Cu–Cu–Au 118°) and 7 Sr at 3.14 to 3.57 Å", "Au": "3 Cu (2 at 2.61 and 1 at 2.62 Å) and 6 Sr at 3.21 to 3.30 Å"}, "lowest_mixture_of_other_formulas": [{"formula": "SrCu3", "space_group": "R-3m", "share_of_atoms": 0.533, "formation_energy_eV_per_atom": -0.062, "structure_is_from": "OQMD"}, {"formula": "Sr5Au4", "space_group": "Pnma", "share_of_atoms": 0.3, "formation_energy_eV_per_atom": -0.751, "structure_is_by_analogy": true}, {"formula": "Sr3Au2", "space_group": "R-3", "share_of_atoms": 0.167, "formation_energy_eV_per_atom": -0.693, "structure_is_from": "the Materials Project"}], "energy_above_that_mixture_meV_per_atom": 65}, "notes_on_the_results": {"notes": ["No lower state came from starting with parallel spins."]}, "run_times": {"relaxation_and_ground_state": ["The learned potential PET-MAD, first guess at the structure, which DFT may not use (10 atoms): 13 s on 4 vCPUs (AMD EPYC).", "r²SCAN single point, 2 runs (10 atoms): 15 s (128 k-points, light settings) and 19 s (40 k-points, spin-polarised) on 4 vCPUs (AMD EPYC).", "r²SCAN single point, 3 runs (10 atoms): from 10 s (128 k-points, spin-polarised, light settings) to 23 s (450 k-points) on 16 vCPUs (AMD EPYC), summing to 44 s.", "r²SCAN relaxation (10 atoms, 196 k-points, 4 steps): 15 s on 16 vCPUs (AMD EPYC).", "r²SCAN single point with band energies (10 atoms, 200 k-points, bands at 278 k-points): 30 s on 16 vCPUs (AMD EPYC).", "r²SCAN single point with density of states (10 atoms, 100 k-points, 800-point k-mesh for the density of states): 19 s on 16 vCPUs (AMD EPYC).", "r²SCAN+SOC single point with density of states (10 atoms, 100 k-points, 800-point k-mesh for the density of states): 66 s on 16 vCPUs (AMD EPYC).", "Together these used 50 vCPU-minutes."]}}